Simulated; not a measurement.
{"formula": "Sr3MgMn2O7", "space_group": "Pmm2", "property": "magnetic moments under pressure", "method": {"name": "r²SCAN+U (U = 1.7 eV on Mn), from cells of slightly less and more volume with the shape and atoms relaxed, at 0 K", "program": "dft", "known_error": "In our tests of r²SCAN on three strongly magnetic metals, the net moment's fall with pressure was within 12% of the measured one in two of them, but three times too small in YFe₂, and in 29 crystals whose d ln m/d ln V was 1 or more, another meta-GGA found no magnetic order in half, and typically differed by a factor of two in the rest."}, "notes": ["The remaining notes are on the crystal's structure and ground state.", "r²SCAN+U can choose the wrong magnetic order, or give one to a crystal that really has none."], "caution": "The crystal's structure or ground state is in some doubt; see the notes after the results.", "structure": {"cell": {"a": 3.701, "b": 3.968, "c": 11.588}, "sites": [["Sr", "1a", 0, 0, 0], ["Sr", "1a", 0, 0, 0.3023], ["Sr", "1d", 0.5, 0.5, 0.526], ["Mg", "1d", 0.5, 0.5, 0.8126], ["Mn", "1a", 0, 0, 0.6993], ["Mn", "1d", 0.5, 0.5, 0.1519], ["O", "1a", 0, 0, 0.5228], ["O", "1b", 0, 0.5, 0.1502], ["O", "1b", 0, 0.5, 0.7209], ["O", "1c", 0.5, 0, 0.1508], ["O", "1c", 0.5, 0, 0.783], ["O", "1d", 0.5, 0.5, 0.322], ["O", "1d", 0.5, 0.5, 0.9804]], "relaxed_in": "r²SCAN+U (U = 1.7 eV on Mn)", "starting_structure": "a calculated one from the Materials Project"}, "values": {"log_moment_slope_with_log_volume": 0.21, "hydrostatic_bulk_modulus_GPa": 120}, "ground_state": {"method": "r²SCAN+U", "program": "dft", "energy_above_hull_meV_per_atom": 65, "magnetic_order": "ferrimagnetic", "kind_of_order_is_decided_in_this_method": false}, "notes_on_the_results": {"notes": ["With 2% less and more volume (steps of 0.02 in ln V), and the shape and atoms relaxed, in the same magnetic order, the pressure changes by +2.51 and −2.28 GPa, which is a bulk modulus of 120 GPa. Each 1% of volume changes a by 0.38%, b by 0.24% and c by 0.38%.", "The integral of the spin density's size, which is 0.65 μB per atom, changes by −0.42% when squeezed and by +0.44% when stretched, so d ln m/d ln V is 0.21. The net moment changes by +0.011 and −0.011 μB per formula unit.", "The remaining notes are on the crystal's structure and ground state.", "Learned potentials relaxed some other structures of this formula and put them higher, and DFT didn't calculate them, so one may still be lower.", "The magnetic order is undecided, since the lowest states are too close to rank with confidence.", "The crystal comes out as a metal with its U, which suits insulators: a U favours moments, and an order of charges or orbitals that would open a gap can be missed."]}, "run_times": {"this_property": ["r²SCAN+U relaxation in a fixed cell, 8 runs (52 atoms, 150 k-points, spin-polarised): from 3.0 min (3 steps) to 13 min (7 steps) on 16 vCPUs, summing to 48 min."]}}